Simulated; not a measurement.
{"formula": "AgSn2Se4", "space_group": "I-4", "property": "orbital make-up of the electronic states", "method": {"name": "r²SCAN+rVV10, with Löwdin's projections of the states", "program": "our DFT code", "known_error": "In our tests on 61 crystals, our DFT code and VASP agreed within 0.05 eV on a centre and 1 point on a share nine times in ten, but another choice of orbitals often changes a share by 10 to 60% of itself, and typically moves a centre by 0.1 eV, or by 0.3 for an early metal's d and 0.7 for a metal's p."}, "notes": ["Our DFT code projects the states on free atoms' orbitals, made orthogonal by Löwdin's method, and our own script averages over energy, so counts and shares are approximate.", "A shell's centre is the mean energy of the middle 80% of its filled states, over all its element's atoms, and its marks are the means around their 10% and 90% points. Its count includes its share of the bonds, so a formally empty shell has one too.", "Energies are from the Fermi level, and states are counted down to −12 eV, or −17 for Sn 5s, Sn 5p and Se 4p. A shell may have gaps between its marks, so its centre is a mean and needn't be a level. Weight in a distant band can pull a mark far out, and the centre too.", "Densities of states are of both spins, and are converged to about 5%, except beside narrow peaks and in dips. Those at the Fermi level are averaged over about 0.1 eV, so beside a steep edge they take in its tail.", "The rest of the states lies in shells that aren't named, such as most elements' outer s, or in no orbital, as between the atoms. Most metals' empty p shells aren't projected on, so their neighbours' counts and shares take in part of that weight.", "These states are calculated without spin–orbit coupling, which would split Se 4p and Sn 5p."], "structure": {"cell": {"a": 5.789, "c": 11.69}, "sites": [["Ag", "2a", 0, 0, 0], ["Sn", "2b", 0, 0, 0.5], ["Sn", "2c", 0, 0.5, 0.25], ["Se", "8g", 0.2, 0.2845, 0.6347]], "relaxed_in": "r²SCAN+rVV10", "starting_structure": "a calculated one from the Alexandria database"}, "values": {"filled_shells": {"Ag 4d": {"electrons_per_atom": 9.8, "centre_eV": -4.16, "lower_mark_eV": -5.0, "upper_mark_eV": -2.3}, "Sn 5s": {"electrons_per_atom": 1.5, "centre_eV": -7.95, "lower_mark_eV": -13.2, "upper_mark_eV": -2.5}, "Sn 5p": {"electrons_per_atom": 2.0, "centre_eV": null, "lower_mark_eV": null, "upper_mark_eV": -2.4}, "Se 4p": {"electrons_per_atom": 4.5, "centre_eV": -3.51, "lower_mark_eV": -6.3, "upper_mark_eV": -1.5}}, "states_at_the_fermi_level_per_eV_per_atom": 0.34, "mean_states_per_eV_per_atom_in_ranges_from_the_fermi_level": {"−1.5 to 0 eV": 0.21, "−0.3 to 0 eV": 0.32, "0 to 0.3 eV": 0.26, "0 to 1.5 eV": 0.3}, "shares_at_the_fermi_level_percent": {"Se 4p": 62, "Sn 5s": 25, "Sn 5p": 7, "Ag 4d": 2, "the rest": 5}, "states_at_the_fermi_level_per_eV_per_atom_of_its_element": {"Ag 4d": 0.038, "Sn 5s": 0.29, "Sn 5p": 0.084, "Se 4p": 0.37}}, "ground_state": {"method": "r²SCAN+rVV10", "program": "our DFT code", "energy_above_hull_meV_per_atom": 108, "magnetic_order": "none"}, "notes_on_the_results": {"notes": ["Part of Sn 5p lies far down, among the s bands, which pull its lower mark down to −13.8 eV, and can pull its centre too, which comes out at −5.50 eV, so neither is given as a value.", "Within 1.5 eV of the Fermi level the density of states, per eV and atom and averaged over about 0.1 eV, is highest (1.05) at the lower end of that range. Unaveraged, it is under 0.002, as in a gap or a very light band, from about −1.13 to −0.83 eV."]}, "run_times": {"this_property": ["Our DFT code, r²SCAN+rVV10 single point with density of states (7 atoms, 7×7×7 k-mesh, 13×13×13 k-mesh for the density of states): 28 s on 16 vCPUs (AMD EPYC)."]}}